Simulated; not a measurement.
{"formula": "KCuZrSe3", "space_group": "Cmcm", "property": "band gap under pressure", "method": {"name": "r²SCAN, from cells of slightly less and more volume with the shape and atoms relaxed, at 0 K", "program": "dft", "known_error": "In our tests of r²SCAN on nine mostly stiff crystals without moments, the gap's dE/d ln V was on average 1.0 eV from the measured one and its dE/dP 7 meV per GPa, though a soft crystal's error per GPa can be many times that."}, "notes": ["The remaining notes are on the crystal's structure and ground state.", "r²SCAN puts Cu's and Ag's filled d levels too high, so such a compound's gap is typically 0.6 to 1.1 eV too narrow, and can close."], "caution": "Some of these results are doubtful; see the notes after them.", "structure": {"cell": {"a": 3.898, "b": 14.682, "c": 10.206}, "sites": [["K", "4c", 0, 0.2519, 0.25], ["Cu", "4c", 0, 0.5328, 0.25], ["Zr", "4a", 0, 0, 0], ["Se", "4c", 0, 0.9328, 0.25], ["Se", "8f", 0, 0.3765, 0.5541]], "relaxed_in": "r²SCAN", "starting_structure": "a calculated one from the Materials Project"}, "values": {"gap_slope_with_pressure_meV_per_GPa": -10.2, "gap_slope_with_log_volume_eV": 0.34, "least_direct_gap_slope_with_log_volume_eV": 0.34, "hydrostatic_bulk_modulus_GPa": 33.3}, "ground_state": {"method": "r²SCAN", "program": "dft", "energy_above_hull_meV_per_atom": 0, "band_gap_eV": 0.51, "magnetic_order": "none"}, "notes_on_the_results": {"notes": ["With 2% less and more volume (steps of 0.02 in ln V), and the shape and atoms relaxed, the pressure changes by +0.70 and −0.63 GPa, which is a bulk modulus of 33.3 GPa. Each 1% of volume changes a by 0.19%, b by 0.65% and c by 0.16%.", "The r²SCAN gap changes by −7 meV when squeezed and by +7 meV when stretched, so dE/d ln V is 0.34 eV and dE/dP is −10.2 meV per GPa.", "The gap stays direct, so the least direct gap has nearly the same slope.", "A slope of under 1 eV in the volume is within the method's error, so even its sign is unsure."]}, "run_times": {"this_property": ["r²SCAN relaxation in a fixed cell, 6 runs (12 atoms, 144 k-points): from 8 s (1 step) to 27 s (4 steps) on 16 vCPUs (AMD EPYC), summing to 1.8 min.", "r²SCAN single point with band energies (12 atoms, 96 k-points, bands at 31 k-points): 33 s on 4 vCPUs (AMD EPYC).", "r²SCAN single point with band energies, 2 runs (12 atoms, 96 k-points, bands at 54 k-points): 13 s each on 16 vCPUs (AMD EPYC).", "Together these used 37 vCPU-minutes."]}}